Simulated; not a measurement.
{"formula": "AgNiInF6", "space_group": "P-31c", "property": "lattice thermal conductivity", "of": {"temperature_K": 300}, "method": {"name": "the phonons' Boltzmann equation with three-phonon, four-phonon and isotope scattering but none by spins, and wave-like tunnelling between branches, on forces from r²SCAN+U", "program": "The DFT code, phono3py 4.13 and FourPhonon 1.3, with our own scripts for the force constants", "known_error": "In our test of r²SCAN near 300 K on 7 crystals with such strongly damped phonons, it was typically a factor of 1.4 from the measured value, and mostly too low. None of those was a metal or a magnet, or held hydrogen."}, "notes": ["The crystal is taken as perfectly ordered, and any mixing of its elements on one kind of site, as in a solid solution, would usually lower the conductivity, and greatly if their masses differ widely.", "The conductivity is a mean over directions, for the perfect lattice as it is at 0 K, whether or not that survives to this temperature.", "The force constants were fitted to the forces in 78 randomly displaced supercells, with Born charges found by perturbation theory with PBEsol+U, on the crystal as relaxed in that, with a U of 6.2 eV on Ni.", "The forces are those of the antiferromagnetic state that was calculated, at 0 K. Heat that the spins carry is left out, and so is their scattering of phonons. That scattering would lower the lattice's part, above all where the spins are disordered. In our test at 300 K, MnF₂, MnO and MnTe, and NiO and Fe₂O₃ with a U, came out at 0.7 to 1.4 times their measured conductivities, but Cr₂O₃ at 3.4 times.", "The strongest bonds set the cubic forces' share, which says little of a loosely held atom.", "The carriers' medians are weighted by the heat that each mode carries, and that of the free path needn't be the product of the other two. These medians follow whichever modes still carry the heat, so more scattering can raise them.", "Branches are counted from the lowest at each wavevector.", "The phonons' mesh has 405 wavevectors, and a listed mode's share of the heat is that of all its equivalent wavevectors together. The modes nearest Γ also stand for the longer waves that the mesh misses, so their shares, and those of the lowest frequencies, depend on the mesh. The four-phonon rates are sampled at random, so the lifetime and share of a mode that is scattered mostly that way can be far off.", "Tunnelling between branches is in the conductivity, and is left out of the shares of the heat and of the medians.", "The heat capacity and the diffusivity too are the vibrations' alone.", "Wavevectors q are in the reciprocal axes of the conventional cell.", "The remaining notes are on the crystal's structure and ground state.", "In our tests on five chlorides and bromides, the gap in r²SCAN with a U was up to 1.5 eV too narrow. We have tested no fluoride, whose gap may be several eV too narrow.", "r²SCAN+U can choose the wrong magnetic order, or give one to a crystal that really has none."], "caution": "Some of these results are doubtful; see the notes after them.", "values": {"conductivity_W_per_m_K": 1.5, "conductivity_by_axis_W_per_m_K": {"a": 1.8, "b": 1.8, "c": 0.96}, "isotopically_pure_conductivity_W_per_m_K": 1.5, "conductivity_in_100_nm_grains_W_per_m_K": 1.3, "conductivity_by_axis_within_one_100_nm_grain_W_per_m_K": {"a": 1.6, "b": 1.6, "c": 0.85}, "frequency_below_which_heat_is_carried_in_100_nm_grains_cm-1": {"50%": 47, "90%": 184}, "percent_of_heat_by_the_lowest_three_branches_in_100_nm_grains": 51, "lattice_thermal_diffusivity_mm2_per_s": 0.6, "isochoric_heat_capacity_MJ_per_m3_K": 2.48, "heat_carriers": {"median_free_path_nm": 6.7, "median_speed_km_per_s": 1.6, "median_lifetime_ps": 3.9, "percent_of_heat_capacity_that_carries_half_the_heat": 1.7}, "frequency_below_which_heat_is_carried_cm-1": {"50%": 40, "90%": 167}, "percent_of_heat_by_frequency_cm-1": {"0 to 50": 61, "50 to 100": 21, "100 to 150": 7, "150 to 200": 4, "200 to 250": 1, "250 to 300": 0, "300 to 350": 0, "350 to 400": 2, "over 400": 3}, "percent_of_heat_by_branch": {"1": 15, "2": 21, "3": 20, "4": 9, "5": 6, "6": 5, "7 to 54": 25}, "modes_that_carry_the_most_heat": [{"branch": 3, "at": "q = (1/9, 0, 0)", "equivalent_wavevectors": 6, "frequency_cm-1": 36, "speed_km_per_s": 4.5, "lifetime_ps": 11, "percent_of_heat": 8.3}, {"branch": 2, "at": "q = (1/9, 0, 1/5)", "equivalent_wavevectors": 12, "frequency_cm-1": 19, "speed_km_per_s": 2.0, "lifetime_ps": 18, "percent_of_heat": 4.8}, {"branch": 2, "at": "q = (1/9, 0, 0)", "equivalent_wavevectors": 6, "frequency_cm-1": 17, "speed_km_per_s": 2.1, "lifetime_ps": 18, "percent_of_heat": 3.1}, {"branch": 1, "at": "q = (1/9, 0, 1/5)", "equivalent_wavevectors": 12, "frequency_cm-1": 16, "speed_km_per_s": 1.6, "lifetime_ps": 20, "percent_of_heat": 3.1}, {"branch": 3, "at": "q = (0, 0, 1/5)", "equivalent_wavevectors": 2, "frequency_cm-1": 19, "speed_km_per_s": 2.8, "lifetime_ps": 25, "percent_of_heat": 2.4}, {"branch": 2, "at": "q = (1/9, 1/9, 0)", "equivalent_wavevectors": 6, "frequency_cm-1": 27, "speed_km_per_s": 2.0, "lifetime_ps": 19, "percent_of_heat": 2.1}, {"branch": 2, "at": "q = (2/9, −1/9, 1/5)", "equivalent_wavevectors": 6, "frequency_cm-1": 26, "speed_km_per_s": 1.8, "lifetime_ps": 25, "percent_of_heat": 2.0}, {"branch": 1, "at": "q = (1/9, 0, 0)", "equivalent_wavevectors": 6, "frequency_cm-1": 12, "speed_km_per_s": 1.4, "lifetime_ps": 28, "percent_of_heat": 2.0}], "heat_capacity_weighted_anharmonic_linewidth_percent_of_frequency": 4.1, "cubic_forces_at_classical_thermal_displacements_percent_of_harmonic": 23, "four_phonon_percent_of_heat_carrying_phonons_scattering": 16, "tunnelling_percent_of_conductivity": 22}, "structure": {"cell": {"a": 5.473, "c": 10.052}, "sites": [["Ag", "2b", 0, 0, 0], ["Ni", "2c", "1/3", "2/3", 0.25], ["In", "2d", "2/3", "1/3", 0.25], ["F", "12i", 0.0103, 0.3723, 0.1417]], "relaxed_in": "r²SCAN+U (U = 2.4 eV on Ni)", "starting_structure": "a calculated one from the Alexandria database"}, "ground_state": {"method": "r²SCAN+U", "program": "dft", "energy_above_hull_meV_per_atom": 39, "magnetic_order": "antiferromagnetic", "kind_of_order_is_decided_in_this_method": false}, "notes_on_the_results": {"notes": ["The conductivity would be 16% higher without four-phonon scattering, and unchanged in the relaxation-time approximation.", "Our own correction for the longest sound waves, which phono3py's mesh samples poorly, gives 9% of the conductivity.", "The grains' walls are taken to scatter every phonon. The conductivity in grains includes 0.33 W/(m K) of tunnelling, which was calculated again with the walls' scattering added to the modes' widths. The values by axis within one grain include tunnelling.", "Tunnelling isn't calculated again for the mean values without four-phonon scattering and with one isotope of each element, but is held at 0.33 W/(m K).", "By the fitted force constants, the lowest optical mode at Γ is 46 cm⁻¹, moving the atoms mostly perpendicular to c, with 41% of its kinetic energy on In, 39% on F and 20% on Ni; and the lowest mode of the waves that double the cell, at A, is 28 cm⁻¹, moving the atoms mostly perpendicular to c, with 31% of its kinetic energy on In, 31% on F, 23% on Ag and 16% on Ni. Under 40 cm⁻¹ the fit can be off by tens of cm⁻¹, and can hide a weak instability. A mode can be low because its atoms are heavy, so these shares needn't show which atom is held most loosely.", "At 300 K its phonons are strongly damped. Heat then also shifts their frequencies, which is left out, and can change the value by a third or more.", "A separate calculation of its harmonic spectrum, by frozen waves, found no imaginary mode at its own wavevectors.", "The remaining notes are on the crystal's structure and ground state.", "The magnetic order is undecided, since the lowest states are too close to rank with confidence.", "The gap depends on the order: in r²SCAN+U and on the same k-points, another state, with a net moment of 2.0 μB per formula unit, has a gap that is 0.06 eV narrower."]}, "run_times": {"this_property": ["Drawing of randomly displaced supercells: 3 s on 4 vCPUs (AMD EPYC).", "r²SCAN+U single point, 82 runs (spin-polarised): from 14 s (54 atoms, 6 k-points) to 72 s (90 atoms, 2×2×2 k-mesh) on 16 vCPUs (AMD EPYC), summing to 48 min.", "PBEsol+U single point, 2 runs (18 atoms, spin-polarised): 18 s (48 k-points) and 30 s (196 k-points) on 4 vCPUs (AMD EPYC).", "PBEsol+U relaxation (18 atoms, 48 k-points, spin-polarised, 7 steps): 30 s on 4 vCPUs (AMD EPYC).", "PBEsol+U single point with band energies, 3 runs (18 atoms, 196 k-points, spin-polarised): from 20 s (bands at 35 k-points) to 20 s (bands at 27 k-points) on 16 vCPUs (AMD EPYC), summing to 60 s.", "PBEsol+U DFPT permittivity and Born charges with their ground state (18 atoms, 75 k-points, further k-points of its own for the field's response, spin-polarised): 87 s on 16 vCPUs (AMD EPYC).", "phono3py and FourPhonon, phonon Boltzmann transport with three-phonon scattering and randomly sampled four-phonon processes, after a fit of force constants to given forces (18 atoms, 405 three-phonon q-points): 3.5 min on 16 vCPUs (AMD EPYC).", "Together these used 14 vCPU-hours."]}}